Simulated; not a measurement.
{"formula": "Sr2YAgSe4", "space_group": "P2/m", "property": "Bader charges", "method": {"name": "r²SCAN+rVV10, with Bader's analysis of the density", "program": "our DFT code", "known_error": "In our tests on over 100 crystals, our DFT code's and VASP's mean charges of an element differed by 0.01 e in the median, and by about 0.3 e at most, in perchlorates, where our DFT code's match a calculation with all the electrons."}, "notes": ["Sites are numbered by element in the order of the structure's list, and are given only where an element's atoms differ by 0.05 e or more.", "A Bader charge is not an oxidation state: in a salt it's usually smaller, and in an alloy it also counts how the atoms share the space.", "Our own script averages the atoms' charges, and gives any maximum of the density on a bond between two like atoms of a non-metal or metalloid to those atoms.", "The remaining notes are on the crystal's structure and ground state.", "r²SCAN+rVV10 puts Cu's and Ag's filled d levels too high, so such a compound's gap is typically 0.6 to 1.1 eV too narrow, and can close."], "structure": {"cell": {"a": 7.297, "b": 4.254, "c": 7.368, "beta": 109.83}, "sites": [["Ag", "1a", 0, 0, 0], ["Sr", "1e", 0.5, 0.5, 0], ["Sr", "1g", 0.5, 0, 0.5], ["Y", "1f", 0, 0.5, 0.5], ["Se", "2m", 0.2319, 0, 0.7361], ["Se", "2n", 0.2276, 0.5, 0.249]], "relaxed_in": "r²SCAN+rVV10", "starting_structure": "a calculated one from the Alexandria database"}, "values": {"mean_charges_e": {"Ag": 0.41, "Sr": 1.49, "Y": 1.98, "Se": -1.34}, "charges_of_unlike_sites_e": {"Se1": -1.38, "Se2": -1.3}, "mean_basin_volumes_Å3": {"Ag": 20.9, "Sr": 18.9, "Y": 15.5, "Se": 35.2}}, "ground_state": {"method": "r²SCAN+rVV10", "program": "our DFT code", "energy_above_hull_meV_per_atom": 77, "magnetic_order": "none"}, "run_times": {"this_property": ["Our DFT code, r²SCAN+rVV10 single point with Bader charges (8 atoms, 180 k-points): 30 s on 4 vCPUs (AMD EPYC)."]}}